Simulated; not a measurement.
{"title": "Br* + H* → HBr(g), at two neighbouring atoms of a step's edge (Ge–Br and Ge–H) on otherwise H-covered Si(001)-2×1 with unrebonded SB steps", "sort": "recombinative desorption", "process": "epitaxy on Si from the vapour, or its doping, pretreatment or contamination", "equation": "Br* + H* → HBr(g)", "surface": "H-covered Si(001)-2×1 with unrebonded SB steps: a strip of the top layer, three dimers long, that repeats every eight surface spacings. The steps cross its dimer rows, and each atom of their edges keeps a dangling bond. Each dangling bond bears H, except at the reacting site. The site is two neighbouring atoms of a step's edge (Ge and Ge), of which the first bears Br and the second H. In the equation, * marks a group on the surface.", "series": [{"series": "recombinative desorption, as the face changes (reaction: Br* + H* → HBr(g); crystal: Si; cover of the other sites: H; site's atoms: Ge and Ge)", "what_changes": "the face", "here": "(001)-2×1 with unrebonded SB steps, at two neighbouring atoms of a step's edge (Ge–Br and Ge–H)"}, {"series": "recombinative desorption, as the reaction changes (crystal: Si; face: (001)-2×1 with unrebonded SB steps; cover of the other sites: H; site: two neighbouring atoms of a step's edge; site's atoms: Ge and Ge)", "what_changes": "the reaction", "here": "Br* + H* → HBr(g), at two neighbouring atoms of a step's edge (Ge–Br and Ge–H)"}, {"series": "recombinative desorption, as the site's atoms change (reaction: Br* + H* → HBr(g); crystal: Si; face: (001)-2×1 with unrebonded SB steps; cover of the other sites: H; site: two neighbouring atoms of a step's edge)", "what_changes": "the site's atoms", "here": "at two neighbouring atoms of a step's edge (Ge–Br and Ge–H)"}], "method": {"slab": "The slab has 7 atomic layers, and was built at the bulk's r²SCAN+rVV10 lattice constants. Its lowest two layers are held, as is the underside's ending of H. The top's reconstruction and cover were chosen, and weren't tested against others. For this record DFT relaxed all but the 128 held atoms of the slab's 304 (Ge₂Si₂₀₂H₉₉Br), in a periodic cell of 15.37 by 30.75 Å at 90° (4.73 nm²) that is 22.5 Å high.", "dft": "Plane-wave PAW DFT in our DFT code, with a cutoff of 510 eV (around which the plane waves fade out), the single k-point (0.25, 0.25), Gaussian smearing of 0.02 eV and a dipole correction. Each gas is one molecule in a box, at the same cutoff. Structures were converged on r²SCAN+rVV10's own forces, to 0.03 eV/Å unless a doubt says otherwise, by our optimiser, in which a learned potential only chooses the next point. Each energy is then a single point with a search for lower electronic states, magnetic ones included. The values in HSE06-D3(BJ), rev-vdW-DF2 and RPBE are such single points on r²SCAN+rVV10's structures, and not those methods' own minima or saddles. RPBE has no dispersion term, so can put a state that dispersion binds, as it does a large adsorbed molecule, far too high.", "search": "Paths were searched with the potential PET-MAD (PET-MAD-S 1.6, learned from r²SCAN without spin), with D3(BJ) added. From 1 choice of reacting atoms it relaxed 95 poses with the bonds half made, tried to climb from 1 of them to saddles, and drove the bonds from 10 other starts, and found 9 paths, repeats included. One of the lowest paths was then tried in DFT. Each saddle has a negative curvature in DFT, and was followed down on both sides. A lower path, or another reaction altogether, may exist.", "clusters": "A value “on a cluster” is the slab's in HSE06-D3(BJ), plus the named method's less HSE06-D3(BJ)'s on H13BrGe2Si5, which is cut from each structure around the reacting atoms, with H on its 10 cut bonds. A gas is its own cluster. Those runs are our DFT code's, all-electron and scalar-relativistic, with the functionals in x2c-TZVPPall with added diffuse functions, and with no counterpoise correction. CCSD(T) is on restricted Hartree–Fock orbitals, with a frozen core and frozen natural orbitals, in x2c-TZVPPall, and MP2 adds the step to x2c-QZVPPall with diffuse functions, without extrapolating. Whatever the cluster leaves out, such as most of a molecule's binding by dispersion, stays the hybrid's. As a test of the cut, the change from r²SCAN+rVV10 to HSE06-D3(BJ) in the barrier differs by 0.01 eV between cluster and slab, or 1% of that value.", "zero_point_terms": "They are harmonic, from the vibrations of 11 atoms at and around the reacting bonds, with all the others held. Each is for r²SCAN+rVV10's own states, and needn't suit a method whose value is between others.", "warnings": "The optimiser's points go through the program's interface for dynamics, which can warn of a trajectory's energy whenever the search jumps to an unrelated structure. A real change of electronic state at a given structure shows against its single point, and is then listed as a doubt."}, "known_errors": ["This sort of step missed our check against measurements. Against 6 measured barriers to the desorption of H₂ from Si, Ge and diamond, and of HCl and HBr from Ge, with zero-point terms added and the lowest of our mechanisms for each, r²SCAN+rVV10 was off by 0.33 eV on average (15% of their mean size), and too high in 4. On the same structures the error was 0.34 eV (15%) in HSE06-D3(BJ), 0.43 eV (19%) in rev-vdW-DF2, 0.49 eV (21%) in RPBE. Of 8 differences over 0.3 eV between those cases, r²SCAN+rVV10 had the right sign in 8, and was off by 0.63 eV (39%) on average. Most of the references rest on desorption peaks with an assumed prefactor, and are uncertain by about 15%. The largest misses, on diamond, are each for one mechanism. ", "In 94 random steps of this kind, a second search with two to four times the tries found a path more than 0.1 eV lower, or one with no barrier, in 6, where barriers averaged 1.0 eV. Six slower ones hadn't ended, and neither search can find a mechanism that wasn't among its routes.", "On our structures, mostly of non-metals, VASP's single points repeated 133 of r²SCAN+rVV10's barriers to 0.008 eV on average (1% of their mean size), and 159 reaction energies to 0.012 eV (1%). A finer k-mesh moved such values by under 0.01 eV on average (under 1%), and by 0.17 eV at most.", "Energies are electronic ones, extrapolated to no smearing, with no zero-point, thermal or entropy terms and no spin–orbit coupling. They hold for this slab and coverage, and the slab's size wasn't varied for this case."], "doubts": ["Some of these results are doubtful; see the notes after them."], "reacting_bonds": {"site_and_mechanism": "the two groups join and leave", "bonds_to_form": ["Br304–H303"], "bonds_to_break": ["Ge28–H303"], "bonds_free_to_break_or_stay": ["Ge27–Br304"]}, "outcome": "One saddle was found on the path. The path's largest rise is from the surface before the step to the products apart.", "values": [{"quantity": "barrier", "definition": "The energy of the saddle less that of the surface before the step.", "eV": {"r²SCAN+rVV10": 2.42, "CCSD(T) on a cluster": 2.67, "HSE06-D3(BJ)": 2.44, "rev-vdW-DF2": 2.1, "RPBE": 1.82, "ωB97M-V on a cluster": 2.62}, "agreement": "The slab's 3 methods with dispersion span 0.34 eV, or 14% of r²SCAN+rVV10's value.", "zero_point_term_to_add_eV": {"r²SCAN+rVV10": -0.07}}, {"quantity": "reverse barrier", "definition": "The energy of the saddle less that of the path's end.", "eV": {"r²SCAN+rVV10": 0.03, "CCSD(T) on a cluster": 0.03, "HSE06-D3(BJ)": 0.03, "rev-vdW-DF2": 0.02, "RPBE": -0.06, "ωB97M-V on a cluster": 0.03}, "agreement": "The slab's 3 methods with dispersion span 0.01 eV.", "zero_point_term_to_add_eV": {"r²SCAN+rVV10": 0.0}}, {"quantity": "largest rise", "definition": "Each method's own largest rise from one state to a later one, between the reactants and the products, among the states that it calculated. In r²SCAN+rVV10 it's from the surface before the step to the products apart.", "eV": {"r²SCAN+rVV10": 2.54, "CCSD(T) on a cluster": null, "HSE06-D3(BJ)": 2.64, "rev-vdW-DF2": 2.45, "RPBE": 1.88, "ωB97M-V on a cluster": null}, "agreement": "The slab's 3 methods with dispersion span 0.19 eV, or 7% of r²SCAN+rVV10's value.", "zero_point_term_to_add_eV": {"r²SCAN+rVV10": -0.07}}, {"quantity": "reaction energy", "definition": "The energy of the products apart less that of the surface before the step. It's negative where the step releases energy. The surface after is the lowest of 3 relaxed forms.", "eV": {"r²SCAN+rVV10": 2.54, "CCSD(T) on a cluster": null, "HSE06-D3(BJ)": 2.64, "rev-vdW-DF2": 2.45, "RPBE": 1.88, "ωB97M-V on a cluster": null}, "agreement": "The slab's 3 methods with dispersion agree on the sign, and span 0.19 eV, or 7% of r²SCAN+rVV10's value. RPBE, without dispersion, has the same sign as r²SCAN+rVV10.", "zero_point_term_to_add_eV": {"r²SCAN+rVV10": -0.07}}, {"quantity": "reaction energy before anything leaves", "definition": "The energy of the path's end less that of the surface before the step.", "eV": {"r²SCAN+rVV10": 2.39, "CCSD(T) on a cluster": 2.63, "HSE06-D3(BJ)": 2.41, "rev-vdW-DF2": 2.08, "RPBE": 1.88, "ωB97M-V on a cluster": 2.6}, "agreement": "The slab's 3 methods with dispersion agree on the sign, and span 0.33 eV, or 14% of r²SCAN+rVV10's value. RPBE, without dispersion, has the same sign as r²SCAN+rVV10.", "zero_point_term_to_add_eV": {"r²SCAN+rVV10": -0.07}}, {"quantity": "desorption energy of what leaves", "definition": "The energy of the products apart less that of the path's end. It includes the surface's relaxation afterwards, and no barrier to it was searched for.", "eV": {"r²SCAN+rVV10": 0.15, "CCSD(T) on a cluster": null, "HSE06-D3(BJ)": 0.23, "rev-vdW-DF2": 0.37, "RPBE": 0.0, "ωB97M-V on a cluster": null}, "agreement": "The slab's 3 methods with dispersion agree on the sign, and span 0.22 eV, or 147% of r²SCAN+rVV10's value.", "zero_point_term_to_add_eV": {"r²SCAN+rVV10": 0.0}}], "rate_constants": {"about": "log₁₀ of rates in s⁻¹ over one saddle at one site, by harmonic transition-state theory. Each takes its method's energies, and r²SCAN+rVV10's quantum vibrations of the atoms that the zero-point terms cover, with those under 50 cm⁻¹ raised to that. The spread is that of the methods with dispersion. It isn't the whole error, since tunnelling, other paths, anharmonic motion and the other atoms' entropy are left out. None is given where a barrier is too low for the theory, or from a molecule that the method binds by under 3kT. They haven't been checked against measurements, and aren't rates of growth or etching.", "tables": [{"of": "From the surface before the step over the saddle. The products lie above this saddle, so the whole step can be far slower.", "rates": [{"celsius": 400, "log10_per_second": {"r²SCAN+rVV10": -4.5, "CCSD(T) on a cluster": -6.3, "HSE06-D3(BJ)": -4.7, "rev-vdW-DF2": -2.1, "RPBE": 0.0, "ωB97M-V on a cluster": -6.0}, "spread_in_decades": 4.2}, {"celsius": 600, "log10_per_second": {"r²SCAN+rVV10": -0.4, "CCSD(T) on a cluster": -1.8, "HSE06-D3(BJ)": -0.6, "rev-vdW-DF2": 1.4, "RPBE": 3.1, "ωB97M-V on a cluster": -1.6}, "spread_in_decades": 3.2}, {"celsius": 800, "log10_per_second": {"r²SCAN+rVV10": 2.1, "CCSD(T) on a cluster": 1.0, "HSE06-D3(BJ)": 2.0, "rev-vdW-DF2": 3.6, "RPBE": 5.0, "ωB97M-V on a cluster": 1.2}, "spread_in_decades": 2.6}, {"celsius": 1000, "log10_per_second": {"r²SCAN+rVV10": 3.9, "CCSD(T) on a cluster": 3.0, "HSE06-D3(BJ)": 3.8, "rev-vdW-DF2": 5.2, "RPBE": 6.3, "ωB97M-V on a cluster": 3.1}, "spread_in_decades": 2.2}]}, {"of": "Backwards from the path's end over the saddle. The molecule can desorb instead, so this doesn't rank gases by how readily they react.", "rates": [{"celsius": 400, "log10_per_second": {"r²SCAN+rVV10": null, "CCSD(T) on a cluster": null, "HSE06-D3(BJ)": 11.9, "rev-vdW-DF2": null, "RPBE": null, "ωB97M-V on a cluster": null}}, {"celsius": 600, "log10_per_second": {"r²SCAN+rVV10": null, "CCSD(T) on a cluster": null, "HSE06-D3(BJ)": 12.0, "rev-vdW-DF2": null, "RPBE": null, "ωB97M-V on a cluster": null}}]}]}, "notes": ["CCSD(T) on a cluster gave no energy for the surface after the step. A closed shell or a doublet on the cluster can't stand for the slab's spin.", "ωB97M-V on a cluster gave no energy for the surface after the step. A closed shell or a doublet on the cluster can't stand for the slab's spin."], "states": {"about": "All of these are r²SCAN+rVV10's, unless a key names another method. An atom's number is its place in the cell, and a bonded neighbour is any atom within about 1.3 times the sum of the covalent radii, which at a saddle can be a mere contact. Energies count from the surface before the step, with any arriving gas far away. An imaginary wavenumber is from DFT's curvature along a direction that the optimiser's model gave, so its size is a lower limit. Stiff vibrations are the harmonic ones above 1300 cm⁻¹, of the atoms around the reacting bonds alone. Bader's charges are left out where their basins were doubtful, and on a slab with covalent bonds between like atoms, where their signs can mislead. Löwdin's are on another scale, and are too positive by the electrons that their orbitals miss, as their mean shows. Atoms' moments are Hirshfeld's. A slab's gap and edges are those of the whole thin slab at its k-points, surface states and underside included, so they aren't the material's own. Those points omit Γ, so they can overstate even the slab's gap, and serve only to compare states. Where a molecule has no bound empty level, its LUMO is a state of its box. The dipole is the whole cell's, and is positive where its positive end is on top.", "in_order": [{"state": "the surface before the step", "is": "a minimum", "energy_eV": 0.0, "lengths_Å": {"Br304–H303": 3.78, "Ge28–H303": 1.54, "Ge27–Br304": 2.36}, "stiff_vibrations_per_cm": [2056, 2167, 2178], "bonded_neighbours_Å": {"Ge27": "Br304 2.36, Si59 2.38, Si3 2.38, Si58 2.40", "Ge28": "H303 1.54, Si59 2.38, Si60 2.40, Si4 2.40", "H303": "Ge28 1.54", "Br304": "Ge27 2.36"}, "loewdin_charges_e": {"Ge27": 0.16, "Ge28": 0.01, "H303": -0.01, "Br304": -0.23, "mean of all atoms": 0.04}, "gap_eV": {"r²SCAN+rVV10": 1.97, "HSE06-D3(BJ)": 2.42}, "band_edges_from_the_vacuum_eV": {"r²SCAN+rVV10": {"highest_filled": -5.44, "lowest_empty": -3.47}, "HSE06-D3(BJ)": {"highest_filled": -5.69, "lowest_empty": -3.27}}, "dipole_e_Å": 0.31}, {"state": "the path's start", "is": "a minimum", "energy_eV": 0.0, "lengths_Å": {"Br304–H303": 3.79, "Ge28–H303": 1.54, "Ge27–Br304": 2.36}}, {"state": "the saddle", "is": "a saddle", "energy_eV": 2.42, "lengths_Å": {"Br304–H303": 1.52, "Ge28–H303": 2.09, "Ge27–Br304": 5.85}, "angles_deg": {"Ge28–H303–Br304": 167, "Ge27–Br304–H303": 39}, "imaginary_wavenumber_per_cm": 12, "stiff_vibrations_per_cm": [1560, 2155, 2177], "bonded_neighbours_Å": {"Ge27": "Si59 2.34, Si3 2.37, Si58 2.37", "Ge28": "Si59 2.40, Si60 2.43, Si4 2.43", "H303": "Br304 1.52", "Br304": "H303 1.52"}, "loewdin_charges_e": {"Ge27": 0.18, "Ge28": -0.23, "H303": 0.13, "Br304": -0.27, "mean of all atoms": 0.04}, "gap_eV": {"r²SCAN+rVV10": 0.47, "HSE06-D3(BJ)": 0.85}, "dipole_e_Å": -0.05}, {"state": "the path's end", "is": "a minimum", "energy_eV": 2.39, "lengths_Å": {"Br304–H303": 1.52, "Ge28–H303": 2.07, "Ge27–Br304": 6.63}, "stiff_vibrations_per_cm": [1525, 2151, 2174], "bonded_neighbours_Å": {"Ge27": "Si59 2.34, Si58 2.37, Si3 2.37", "Ge28": "Si59 2.40, Si4 2.43, Si60 2.43", "H303": "Br304 1.52", "Br304": "H303 1.52"}, "loewdin_charges_e": {"Ge27": 0.17, "Ge28": -0.23, "H303": 0.13, "Br304": -0.26, "mean of all atoms": 0.04}, "gap_eV": {"r²SCAN+rVV10": 0.48, "HSE06-D3(BJ)": 0.85}, "dipole_e_Å": 0.05}, {"state": "the surface after the step", "is": "a minimum", "stiff_vibrations_per_cm": [2159, 2166], "bonded_neighbours_Å": {"Ge27": "Si59 2.37, Si3 2.39, Si58 2.39", "Ge28": "Si59 2.37, Si4 2.39, Si60 2.39"}, "loewdin_charges_e": {"Ge27": -0.07, "Ge28": -0.07, "mean of all atoms": 0.04}, "moments_muB": {"cell": 2.0, "Ge27": 0.56, "Ge28": 0.56}, "gap_eV": {"r²SCAN+rVV10": 0.95, "HSE06-D3(BJ)": 1.32}, "band_edges_from_the_vacuum_eV": {"r²SCAN+rVV10": {"highest_filled": -5.02, "lowest_empty": -4.07}, "HSE06-D3(BJ)": {"highest_filled": -5.2, "lowest_empty": -3.89}}, "dipole_e_Å": 0.43}, {"state": "the leaving gas", "is": "a molecule of HBr", "lengths_Å": {"Br304–H303": 1.42}, "stiff_vibrations_per_cm": [2636], "bonded_neighbours_Å": {"H303": "Br304 1.42", "Br304": "H303 1.42"}, "loewdin_charges_e": {"H303": 0.22, "Br304": -0.14, "mean of all atoms": 0.04}, "homo_lumo_gap_eV": {"r²SCAN+rVV10": 6.8, "HSE06-D3(BJ)": 7.32}}]}, "structures": {"about": "Positions in Å of the reacting groups and the atoms that hold them, with the vacuum along +z. The slab is periodic in its plane, so two bonded atoms may be printed a cell apart. The minima and saddles are r²SCAN+rVV10's.", "the path's start": "Si3 8.42 15.53 15.04; Si4 10.82 15.45 15.04; Ge27 7.73 13.64 13.75; Ge28 11.47 13.49 13.82; Si58 5.71 13.48 12.48; Si59 9.63 13.38 12.33; Si60 13.47 13.48 12.49; H303 11.46 12.23 14.71; Br304 7.74 11.94 15.38", "the saddle": "Si3 8.49 15.47 15.03; Si4 10.89 15.35 14.99; Ge27 7.78 13.80 13.50; Ge28 11.50 13.20 14.03; Si58 5.68 13.45 12.46; Si59 9.77 13.34 12.37; Si60 13.40 13.48 12.54; H303 11.60 12.09 15.79; Br304 11.72 11.59 17.22", "the path's end": "Si3 8.49 15.47 15.03; Si4 10.89 15.35 14.99; Ge27 7.78 13.80 13.50; Ge28 11.49 13.20 14.03; Si58 5.68 13.45 12.46; Si59 9.77 13.34 12.36; Si60 13.40 13.49 12.54; H303 12.26 12.05 15.57; Br304 13.10 11.55 16.74"}, "notes_on_the_results": {"doubts": ["A further relaxation, which began with an unpaired electron on each lone dangling bond, lowered the surface after the step by 0.23 eV in r²SCAN+rVV10, and the values use that form. The way to it wasn't calculated, and any other state with two such bonds may be too high by about as much.", "The total spin changes between the path's end and the products apart. The crossing between the spin states wasn't calculated, and may lie higher or slow the step.", "At the saddle none of the step's own bonds is clearly forming or breaking: each is either well beyond a bond's length or little changed by the unstable mode, in which Br304 moves most. So it's either a very loose saddle or that of another motion on the way, such as a group's turning. Values that rest on it are this path's, and a better path may lie lower.", "The program warned of the electronic state or energy of the surface after the step (changed order)."]}, "run_times": ["relaxations with the learned potential PET-MAD and D3(BJ) (304 atoms): 45 s on 8 vCPUs (Intel Xeon).", "search for the step's paths with the learned potential PET-MAD and D3(BJ) (304 atoms): 1,927 s on 16 vCPUs (AMD EPYC).", "r²SCAN+rVV10 relaxation in our DFT code, with the learned potential PET-MAD choosing the steps, 6 runs (302 to 304 atoms): 127 to 714 s each on 16 vCPUs (AMD EPYC, Intel Xeon).", "a run of our DFT code that needed more memory, 11 runs (302 to 304 atoms): 181 to 763 s each on 16 vCPUs (AMD EPYC, Intel Xeon).", "r²SCAN+rVV10 single point in our DFT code, with a search for lower electronic states, 9 runs (302 to 304 atoms): 188 to 1,114 s each on 32 vCPUs (AMD EPYC, Intel Xeon).", "r²SCAN+rVV10 search for saddles and their ends in our DFT code, with the learned potential PET-MAD choosing the steps (304 atoms): 7,873 s on 16 vCPUs (Intel Xeon).", "r²SCAN+rVV10 relaxation of a molecule in our DFT code, with the learned potential PET-MAD choosing the steps (2 atoms): 25 s on 8 vCPUs (AMD EPYC).", "r²SCAN+rVV10 single point of a molecule in our DFT code, with a search for lower electronic states (2 atoms): 23 s on 8 vCPUs (AMD EPYC).", "rev-vdW-DF2 single point of a molecule in our DFT code, with a search for lower electronic states (2 atoms): 32 s on 8 vCPUs (Intel Xeon).", "RPBE single point of a molecule in our DFT code, with a search for lower electronic states (2 atoms): 16 s on 8 vCPUs (Intel Xeon).", "HSE06-D3(BJ) single point of a molecule in our DFT code, with a search for lower electronic states (2 atoms): 28 s on 8 vCPUs (Intel Xeon).", "rev-vdW-DF2 single point in our DFT code, with a search for lower electronic states (304 atoms): 153 s on 32 vCPUs (AMD EPYC).", "RPBE single point in our DFT code, with a search for lower electronic states (304 atoms): 307 s on 16 vCPUs (AMD EPYC).", "HSE06-D3(BJ) single point in our DFT code, with a search for lower electronic states (304 atoms): 45 s on one H200.", "rev-vdW-DF2 single points on 3 structures in our DFT code, with a search for lower electronic states (304 atoms): 2,794 s on 32 vCPUs (Intel Xeon).", "RPBE single points on 3 structures in our DFT code, with a search for lower electronic states (304 atoms): 2,964 s on 16 vCPUs (Intel Xeon).", "HSE06-D3(BJ) single points on 3 structures in our DFT code, with a search for lower electronic states (304 atoms): 8,015 s on 32 vCPUs (Intel Xeon).", "r²SCAN+rVV10 force constants by finite differences in our DFT code, 4 runs (302 to 304 atoms): 2,877 to 19,057 s each on 16 vCPUs (AMD EPYC, Intel Xeon).", "r²SCAN+rVV10 force constants by finite differences in our DFT code (2 atoms): 59 s on 8 vCPUs (Intel Xeon).", "single points of a molecule or a capped cluster in HSE06-D3(BJ), ωB97M-V, r²SCAN+rVV10, in a triple-zeta basis, in our DFT code, 4 runs (2 to 21 atoms): 9 to 80 s each on 8 vCPUs (AMD EPYC).", "CCSD(T) of a molecule or a capped cluster in a triple-zeta basis, with MP2 in a quadruple-zeta one, in our DFT code, 3 runs (21 atoms): 108 to 154 s each on 32 vCPUs (AMD EPYC, Intel Xeon).", "CCSD(T) of a molecule or a capped cluster in a triple-zeta basis, with MP2 in a quadruple-zeta one, in our DFT code (2 atoms): 9 s on 8 vCPUs (AMD EPYC)."]}